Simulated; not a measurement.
{"formula": "BaSrCaMoO6", "space_group": "F-43m", "property": "piezoelectric response", "method": {"name": "r²SCAN, from the Berry phases and stresses of strained cells, the Born charges and the vibrations at Γ, at 0 K", "program": "dft", "known_error": "In our tests of r²SCAN on three crystals like wurtzite, d₃₃ was 2 to 20% from the measured one, and a soft crystal's coefficients, or those whose electrons' and atoms' parts largely cancel, can be much further off."}, "notes": ["The remaining notes are on the crystal's structure and ground state.", "The gap in r²SCAN is typically 20 to 30% too narrow, by our tests."], "caution": "Some of these results are doubtful; see the notes after them.", "structure": {"cell": {"a": 8.322}, "sites": [["Ba", "4a", 0, 0, 0], ["Sr", "4b", 0.5, 0.5, 0.5], ["Ca", "4c", 0.25, 0.25, 0.25], ["Mo", "4d", 0.75, 0.75, 0.75], ["O", "24g", 0.5201, 0.25, 0.25]], "relaxed_in": "r²SCAN", "starting_structure": "a calculated one from the Materials Project"}, "values": {"largest_longitudinal_e_C_per_m2": null, "largest_longitudinal_d_pC_per_N": null, "largest_shear_d_pC_per_N": null, "size_of_hydrostatic_d_pC_per_N": null, "largest_longitudinal_g_mV_m_per_N": null, "largest_thickness_coupling_k2_percent": null, "largest_shear_thickness_coupling_k2_percent": null, "largest_clamped_film_e31f_C_per_m2": null, "largest_harvesting_figure_GPa": null, "e_C_per_m2": null, "d_pC_per_N": null}, "ground_state": {"method": "r²SCAN", "program": "dft", "energy_above_hull_meV_per_atom": 37, "magnetic_order": "none"}, "notes_on_the_results": {"notes": ["No reliable coefficients were found. A vibration at Γ is imaginary, at 153i cm⁻¹, so in r²SCAN the crystal would distort, unless zero-point motion or heat holds it. The response to a strain is given only at a minimum. That vibration's kinetic energy is 100% O. Moving the atoms along the vibration at 153i cm⁻¹ would lower the space group to I-4, R3 or Cm, or further, depending on how its components are combined."]}, "run_times": {"this_property": ["r²SCAN DFPT Γ-point phonons, permittivity and Born charges with their ground state (10 atoms, 5×5×5 k-mesh, further k-points of its own for the field's response): 41 s on 4 vCPUs (Intel Xeon 6975P-C)."]}}